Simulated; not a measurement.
{"material": "A free film of polar orthorhombic (Pca2₁) Hf0.5Zr0.5O2 with (111) faces, 4 layers of cations thick, at its crystal's own lattice, with 1 × (OH⁻ added on the polarisation's positive face and H⁺ added on its negative one) in the cell", "series": ["A free film of polar orthorhombic (Pca2₁) Hf0.5Zr0.5O2 with (111) faces, at its crystal's own lattice, with 1 × (OH⁻ added on the polarisation's positive face and H⁺ added on its negative one) in the cell. What changes is the thickness.", "A free film of polar orthorhombic (Pca2₁) Hf0.5Zr0.5O2 with (111) faces, 4 layers of cations thick, at its crystal's own lattice. What changes is what cancels the polarisation's bound charge.", "A free film of a compound in the phase polar orthorhombic (Pca2₁) with (111) faces, 4 layers of cations thick, at its crystal's own lattice, with 1 × (OH⁻ added on the polarisation's positive face and H⁺ added on its negative one) in the cell. What changes is the compound."], "method": "Plane-wave PAW DFT in VASP 6.6.1, with static nuclei and a 600 eV cutoff, on a neutral periodic film of Zr8Hf8O33H2 with 14 Å of vacuum and a dipole correction. It was cut from the crystal's r²SCAN+rVV10 structure (indexed on a cell of 5.248, 5.039 and 5.061 Å at 90.0°, 90.2° and 90.0°), with a face of 7.142 × 7.275 Å at 60.9°. Hf and Zr fill alternate planes, which cross the film. Energies are on a 1×2 k-mesh that is shifted off Γ. Levels are on a 2×2 one with Γ, which can miss a band's edge, and so are HSE06's energies, as differences from r²SCAN+rVV10's. One-shot HSE06 is HSE06's energy and levels on r²SCAN+rVV10's orbitals, without self-consistency. There is no vibrational energy, substrate or electrode. The learned potential PET-MAD, with an electrostatic term of ours, relaxed 792 arrangements of a face on 1 cut of the crystal, with the inside held, and then 48 whole films. It also relaxed 2 starts made from the forms that like films take at another thickness or strain, in a smaller cell or in a like compound, or from its own with Hf and Zr exchanged. With steps from PET-MAD, r²SCAN+rVV10 relaxed 3 structures, and this is the lowest that keeps the phase. The others ended +0.03 and +0.09 eV from it. No larger cell was searched, and no other phase unless this film or a like one fell into it. Every atom was free, with no symmetry. The other functionals' values are single points on that structure and on its crystal's. By our own marks, a film keeps its phase if at most a twentieth of its middle layers' bonds break, as few are new, and as vectors they lie within 0.35 Å of the crystal's on average. A bond that moves by over 1.2 Å counts as broken.", "known_errors": ["We have no measured energy for this sort of ending.", "The crystals' ionisation energies in HSE06, one-shot or self-consistent, against 9 from photoemission on oxides and GaN: 7% off on average (our mark is 10%), and 3 are too large in size; the changes between them are 71% off (mark 50%), and 24 of 27 go the right way. This missed our marks.", "A search with twice the effort, from another seed, found a lower form, by over 0.02 J/m², in 3 of 34 films with an ending or moved ions that keep their phase. The largest gain was 0.09 J/m², or 8% of their mean surface energy.", "The records give the forms so found, but a film with no such start may have missed as much.", "With hydrogen on the faces, the levels depend on which of several nearly tied arrangements is lowest. In 33 of our first 94 watered films with several forms, those within 0.1 eV of each other differed by over 0.5 eV in the vacuum's step, and by up to 1.9 eV, or 30% of an ionisation energy.", "In PBEsol, Quantum ESPRESSO's energies for each area differ from VASP's by 1.1% on average, in 82 of our bare films.", "On average over the 306 of our bare Hf0.5Zr0.5O2 films that had both, one-shot HSE06 differs from self-consistent HSE06 by 0.2% in the energy for each area, +0.05 eV (+0.6%) in the ionisation energy and +0.13 eV (+2.4%) in the gap."], "thickness_at_the_crystal's_density_nm": 1.18, "r²SCAN+rVV10_phase": "Of the 81 bonds that its middle has as cut, it has broken 0, and it has made 0 new. As vectors they lie 0.08 Å from the crystal's. The coordination there is 6.8. So it keeps its phase.", "energies": {"about": "The film's energy over that of its crystal and the gases, for the area of its two faces, so it's their mean. The cell takes up 1 H2O, as free molecules at 0 K.", "surface_energy_J_per_m2": {"r²SCAN+rVV10": 1.222, "r²SCAN": 1.011, "PBEsol": 0.965, "LDA": 1.134, "one-shot HSE06": 0.945, "spread_as_percent_of_the_main_value": 23}, "the_compound's_usual_phase": "monoclinic (P2₁/c)", "the_film's_energy_over_that_phase's_crystal_and_the_gases_meV_per_cation": {"r²SCAN+rVV10": 471.5, "r²SCAN": 412.5, "PBEsol": 396.8, "LDA": 444.9, "one-shot HSE06": 400.7}, "its_own_crystal's_part_of_that_meV_per_cation": {"r²SCAN+rVV10": 38.7, "r²SCAN": 54.6, "PBEsol": 55.2, "LDA": 43.3, "one-shot HSE06": 66.1}, "energy_of_the_change_from_the_bare_film_eV": {"for": "each pair of charges", "r²SCAN+rVV10": -2.31, "r²SCAN": -2.116, "PBEsol": -2.023, "LDA": -2.429, "one-shot HSE06": -1.835, "methods_agree_on_the_sign": "yes"}}, "r²SCAN+rVV10_stress": {"about": "The film's stress beyond its crystal's, as the mean of its two faces. It's positive where a face would shrink, and x is along the cell's first axis.", "surface_stress_N_per_m": {"xx": 5.28, "yy": 2.91, "xy": 0.14}}, "r²SCAN+rVV10_polarisation": {"the_crystal's_bound_charge_by_formal_charges": "0.87 e on each face of the cell (31 μC/cm²), positive on the bottom", "opposite_charge_of_the_moved_ions_e": 1, "cations'_mean_shift_against_the_anions_along_x_y_and_the_normal_A": {"in_the_crystal": [0.204, -0.127, -0.16], "in_the_film's_middle": [0.204, -0.131, -0.178]}, "about_that_shift": "The film's is the crystal's, plus the mean change in each middle cation's offset from the centre of the 8 anions that are its nearest in the unstrained crystal.", "that_shift_in_the_middle_along_the_crystal's_as_percent_of_it": 104}, "levels_eV": {"the_top's_vacuum_over_the_bottom's": {"r²SCAN+rVV10": -0.47, "r²SCAN": -0.47, "PBEsol": -0.44, "LDA": -0.43}, "about_the_edges": "Against the vacuum beside each face. The film's own edges are its last filled and first empty levels, wherever in the film they lie. The crystal's edges are those of the bulk, placed by the mean potential at the middle layers' cations, so they leave out surface states and confinement.", "the_film's_own_edges": {"r²SCAN+rVV10": {"top": {"ionisation_energy": 6.11, "electron_affinity": 1.91}, "bottom": {"ionisation_energy": 6.58, "electron_affinity": 2.38}, "gap": 4.2}, "one-shot HSE06": {"top": {"ionisation_energy": 6.88, "electron_affinity": 1.44}, "bottom": {"ionisation_energy": 7.35, "electron_affinity": 1.91}, "gap": 5.44}}, "the_crystal's_edges": {"r²SCAN+rVV10": {"top": {"ionisation_energy": 6.5, "electron_affinity": 1.96}, "bottom": {"ionisation_energy": 6.97, "electron_affinity": 2.42}, "gap": 4.55}, "one-shot HSE06": {"top": {"ionisation_energy": 7.25, "electron_affinity": 1.47}, "bottom": {"ionisation_energy": 7.72, "electron_affinity": 1.94}, "gap": 5.78}}, "change_in_the_crystal's_ionisation_energy_from_the_bare_film_as_the_faces'_mean": {"r²SCAN+rVV10": -0.56, "one-shot HSE06": -0.56, "methods_agree_on_the_sign": "yes"}}, "r²SCAN+rVV10_structure": {"about": "Coordinations are Hoppe's effective ones, with their weighted bond lengths. An anion's charge is Bader's, with its hydrogens'. A face's anions are those down to 1.2 Å under its outer layer of cations.", "space_group_within_0.05_A": "P1", "its_cut_leaves_two_like_faces": false, "the_crystal": {"coordination": 6.8, "bond_A": 2.139, "bader_charge_e": 2.67, "anions": ["4 O on 3 cations at 2.11 Å, -1.33 e", "4 O on 4 cations at 2.18 Å, -1.35 e"]}, "layers_of_cations_from_the_top": {"coordination": [5.9, 6.8, 6.7, 6.0], "bond_A": [2.119, 2.14, 2.138, 2.141], "bader_charge_e": [2.65, 2.68, 2.67, 2.65]}, "spacings_between_them_A": [2.936, 2.946, 2.96], "their_changes_from_the_crystal's_percent": [-0.4, -0.1, 0.4], "each_face's_anions_and_any_foreign_ones_inside": {"top": ["1 O on 2 cations at 2.00 Å, -1.27 e", "4 O on 3 cations at 2.15 Å, -1.34 e", "2 O on 4 cations at 2.18 Å, -1.33 e", "1 OH on 2 cations at 2.20 Å, -0.71 e"], "bottom": ["1 O on 2 cations at 2.02 Å, -1.28 e", "4 O on 3 cations at 2.18 Å, -1.33 e", "2 O on 4 cations at 2.19 Å, -1.35 e", "1 OH on 2 cations at 2.26 Å, -0.69 e"]}, "cell_A": [[7.142, 0.0, 0.0], [3.541, 6.355, 0.0], [0.0, 0.0, 26.9]], "fractional_positions": {"H": "0.9469 0.9999 0.7399; 0.3870 0.8429 0.2601", "O": "0.9043 0.9528 0.7109; 0.3976 0.6582 0.6974; 0.9704 0.5490 0.6894; 0.4571 0.0213 0.6868; 0.7997 0.3306 0.6710; 0.3330 0.3722 0.6420; 0.7936 0.8686 0.6295; 0.1662 0.9603 0.6273; 0.5908 0.6414 0.5988; 0.0592 0.3410 0.5871; 0.6494 0.2298 0.5833; 0.1369 0.6788 0.5784; 0.4602 0.0275 0.5598; 0.9929 0.0487 0.5323; 0.4565 0.5461 0.5212; 0.8319 0.6403 0.5163; 0.2455 0.3239 0.4881; 0.7101 0.0338 0.4791; 0.3138 0.9121 0.4753; 0.7973 0.3630 0.4679; 0.1167 0.7105 0.4537; 0.6549 0.7294 0.4207; 0.1126 0.2272 0.4104; 0.4905 0.3266 0.4059; 0.8910 0.0085 0.3815; 0.3427 0.7396 0.3755; 0.9815 0.5912 0.3641; 0.4500 0.0495 0.3590; 0.7621 0.4102 0.3349; 0.3168 0.4009 0.3072; 0.7754 0.9016 0.3014; 0.0814 0.0561 0.2994; 0.4450 0.7250 0.2826", "Hf": "0.6444 0.6845 0.6691; 0.6475 0.1572 0.6604; 0.3268 0.3613 0.5580; 0.3106 0.8504 0.5563; 0.9882 0.0381 0.4494; 0.9737 0.5320 0.4442; 0.6448 0.7331 0.3395; 0.6355 0.2052 0.3355", "Zr": "0.1368 0.7035 0.6609; 0.1332 0.2336 0.6590; 0.8068 0.8978 0.5517; 0.7928 0.3909 0.5468; 0.4602 0.5854 0.4425; 0.4543 0.0731 0.4388; 0.1246 0.2736 0.3350; 0.1252 0.7730 0.3247"}}, "run_times": ["a crystal's r²SCAN+rVV10 relaxation in VASP, with steps from PET-MAD, 2 runs (12 atoms): 255 to 281 s each on 16 vCPUs (AMD EPYC, Intel Xeon).", "a search of the faces with the learned potential PET-MAD, 5 runs (48 to 51 atoms): 169 to 615 s each on 16 vCPUs (AMD EPYC, Intel Xeon).", "a film's r²SCAN+rVV10 relaxation in VASP, with steps from PET-MAD, 6 runs (48 to 51 atoms): 458 to 1,658 s each on 16 vCPUs (AMD EPYC, Intel Xeon).", "relaxations with the learned potential PET-MAD, 3 runs (48 to 51 atoms): 31 to 62 s each on 8 vCPUs (AMD EPYC, Intel Xeon).", "a film's single points in VASP, in r²SCAN+rVV10, r²SCAN, PBEsol and the LDA, with Bader's charges by critic2, 2 runs (48 to 51 atoms): 1,007 to 1,009 s each on 16 vCPUs (AMD EPYC).", "a film's one-shot HSE06 single point in VASP, after one in r²SCAN+rVV10, 2 runs (48 to 51 atoms): 721 to 1,005 s each on 16 vCPUs (AMD EPYC).", "a crystal's single points in VASP, in r²SCAN+rVV10, r²SCAN, PBEsol and the LDA, with Bader's charges by critic2 (12 atoms): 248 s on 8 vCPUs (AMD EPYC).", "a crystal's one-shot HSE06 single point in VASP, after one in r²SCAN+rVV10, 3 runs (12 atoms): 174 to 248 s each on 8 vCPUs (AMD EPYC).", "a crystal's single points in VASP, in r²SCAN+rVV10, r²SCAN, PBEsol and the LDA, with Bader's charges by critic2, 2 runs (12 atoms): 169 to 322 s each on 16 vCPUs (AMD EPYC).", "a film's HSE06 single point in VASP, after one in r²SCAN+rVV10 (48 atoms): 5,458 s on 32 vCPUs (AMD EPYC).", "a crystal's HSE06 single point in VASP, after one in r²SCAN+rVV10 (12 atoms): 1,592 s on 32 vCPUs (AMD EPYC).", "a molecule's r²SCAN+rVV10 relaxation in VASP, and its single points in the other functionals (3 atoms): 457 s on 16 vCPUs (AMD EPYC)."]}